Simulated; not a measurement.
{"formula": "Hg2ZnS3", "space_group": "P3m1", "property": "Pockels effect", "method": {"name": "r²SCAN perturbation theory for χ⁽²⁾, the Raman tensors, the Born charges and the vibrations at Γ, in a clamped cell at 0 K and at low optical frequency", "program": "The DFT code, with our own scripts for combining those by Veithen, Gonze and Ghosez's formula", "known_error": "The error of these figures isn't known, since our tests against measurement counted no such run."}, "notes": ["The values leave out spin–orbit coupling."], "caution": "Some of these results are doubtful; see the notes after them.", "structure": {"cell": {"a": 4.041, "c": 10.07}, "sites": [["Hg", "1a", 0, 0, 0], ["Hg", "1b", "1/3", "2/3", 0.3522], ["Zn", "1c", "2/3", "1/3", 0.67], ["S", "1a", 0, 0, 0.2503], ["S", "1b", "1/3", "2/3", 0.6041], ["S", "1c", "2/3", "1/3", 0.9]], "relaxed_in": "r²SCAN", "starting_structure": "a calculated one from the Alexandria database"}, "values": {"largest_r_pm_per_V": null, "largest_n3r_pm_per_V": null, "largest_n3r_over_the_permittivity_along_the_field_pm_per_V": null}, "ground_state": {"method": "r²SCAN", "program": "dft", "energy_above_hull_meV_per_atom": 55, "magnetic_order": "none"}, "notes_on_the_results": {"notes": ["This run failed a check, so its figures are only in these notes, as calculated, and aren't given as values. In r²SCAN the least direct gap is only 0.38 eV, under our limit of 0.7 eV, below which a response of third order depends strongly on the gap, and may not be converged.", "The electrons' response keeps r²SCAN's own gap, which is about 0.4 eV on its k-mesh, though a mesh can miss the band edges. The cell is clamped, as above its acoustic resonances, so the part that a piezoelectric strain adds is left out.", "r in pm/V, with its electrons' and its ions' parts in brackets, and x along a and z along c: r₂₂ = +11.8 (+3.72, +8.11), r₃₃ = −10.0 (−9.52, −0.48), r₅₁ = +2.90 (−1.28, +4.18), r₁₃ = +1.15 (−1.26, +2.41), and symmetry gives the rest.", "The largest coefficient for any polarisation of the light and direction of the field is 12.5 pm/V, for light polarised at θ = 77° from z and φ = −30° from x, and a field at θ = 87° from z and φ = −30° from x. The clamped permittivity along that field is 17.8.", "Of that coefficient, taken as positive, the electrons give +2.92 pm/V and the ions +9.60. The ions' largest parts come from the vibrations at 182 cm⁻¹ (+5.02 pm/V, with its kinetic energy 83% on S) and 42 cm⁻¹ (+4.22 pm/V, with 57% on Zn, 23% on S and 20% on Hg).", "The electrons' refractive index n at low frequency is 2.916 for light polarised across c and 2.894 along it. A field E changes the refractive index n by −n³rE/2.", "The product n³r reaches 310 pm/V, for about the same light and field as r.", "The ratio of n³r to the clamped permittivity along the field reaches 17.4 pm/V, for about the same light and field as r.", "The remaining notes are on the crystal's structure and ground state.", "In r²SCAN, a gap as narrow as this crystal's is often half the real one, or less."]}, "run_times": {"this_property": ["r²SCAN DFPT Raman tensors and χ⁽²⁾ with their ground state (6 atoms, 108 k-points, 605-point k-mesh for the density and further k-points of its own for the field's response): 4.2 min on 16 vCPUs (AMD EPYC).", "r²SCAN DFPT Γ-point phonons, permittivity and Born charges with their ground state (6 atoms, 243 k-points, further k-points of its own for the field's response): 54 s on 16 vCPUs (AMD EPYC).", "Together these used 81 vCPU-minutes."]}}